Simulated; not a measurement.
{"formula": "Ag3Au8Zn2", "space_group": "Cmmm", "property": "Bader charges", "method": {"name": "r²SCAN, with Bader's analysis of the density", "program": "our DFT code", "known_error": "In our tests on over 100 crystals, our DFT code's and VASP's mean charges of an element differed by 0.01 e in the median, and by about 0.3 e at most, in perchlorates, where our DFT code's match a calculation with all the electrons."}, "notes": ["A Bader charge is not an oxidation state: in a salt it's usually smaller, and in an alloy it also counts how the atoms share the space.", "Our own script averages the atoms' charges, and gives any maximum of the density on a bond between two like atoms of a non-metal or metalloid to those atoms.", "Electrons between the atoms, as in an electride, count as an atom's unless the density has a maximum there.", "The values leave out spin–orbit coupling."], "structure": {"cell": {"a": 7.73, "b": 15.689, "c": 3.993}, "sites": [["Ag", "2a", 0, 0, 0], ["Ag", "4h", 0.2856, 0, 0.5], ["Au", "4j", 0, 0.1327, 0.5], ["Au", "4j", 0, 0.3534, 0.5], ["Au", "8p", 0.2444, 0.3653, 0], ["Zn", "4i", 0, 0.2453, 0]], "relaxed_in": "r²SCAN", "starting_structure": "a calculated one from the Alexandria database"}, "values": {"mean_charges_e": {"Ag": 0.24, "Au": -0.26, "Zn": 0.66}, "mean_basin_volumes_Å3": {"Ag": 17.4, "Au": 20.8, "Zn": 11.6}}, "ground_state": {"method": "r²SCAN", "program": "our DFT code", "energy_above_hull_meV_per_atom": 51, "magnetic_order": "none"}, "notes_on_the_results": {"notes": ["The remaining notes are on the crystal's structure and ground state.", "The crystal's relaxation began in space group P2/m with 13 atoms in the primitive cell, and ended within 0.03 Å of the higher symmetry of space group Cmmm."]}, "run_times": {"this_property": ["Our DFT code, r²SCAN single point with Bader charges (13 atoms, 360 k-points): 20 s on 16 vCPUs (Intel Xeon)."]}}